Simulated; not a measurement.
{"formula": "La2GeWO8", "space_group": "I-4", "property": "second-order optical susceptibility", "method": {"name": "r²SCAN perturbation theory to third order, for the electrons at low frequency with the ions held", "program": "The DFT code, with our own scripts for the figures over directions", "known_error": "In our tests on 17 crystals with gaps over 1.5 eV in r²SCAN, a main entry was typically 15% from the one measured with infrared light and at worst 3 times it, in NaNO₂, and small entries were far rougher."}, "notes": ["The response has local fields but no excitons, and keeps r²SCAN's own gap, which is about 3.7 eV on its k-mesh, though a mesh can miss the band edges.", "d is half of χ⁽²⁾, in Voigt's notation with x, y and z along a, b and c. Symmetry, and Kleinman's at low frequency, gives the entries that aren't listed, and all change sign in the inverted crystal.", "A powder's d is Kurtz and Perry's root mean square over orientations, which ignores phase matching. The largest d is a size, without its sign.", "Miller's ratio is the powder's d over the cube of the mean linear susceptibility.", "The values leave out spin–orbit coupling.", "The remaining notes are on the crystal's structure and ground state.", "In a wide-gap oxide of Ti, V, Nb, Ta, Mo or W, the gap in r²SCAN is typically 0 to 15% below the measured edge of absorption, by our tests."], "caution": "The crystal's structure or ground state is in some doubt; see the notes after the results.", "structure": {"cell": {"a": 5.301, "c": 11.676}, "sites": [["La", "2a", 0, 0, 0], ["La", "2c", 0, 0.5, 0.25], ["Ge", "2b", 0, 0, 0.5], ["W", "2d", 0, 0.5, 0.75], ["O", "8g", 0.1419, 0.2506, 0.8301], ["O", "8g", 0.153, 0.7652, 0.4156]], "relaxed_in": "r²SCAN", "starting_structure": "a guess, made by putting other elements into another crystal's structure, and relaxing or resizing it with learned potentials"}, "values": {"powder_d_pm_per_V": 2.65, "largest_d_with_pump_and_harmonic_polarised_alike_pm_per_V": 3.62, "light_polarised_for_that_d": "at θ = 55° from z and φ = 43° from x", "d_pm_per_V": {"d14": 3.12, "d31": 0.27}, "refractive_indices_for_light_polarised": {"across c": 2.047, "along c": 2.013}, "miller_ratio_pm_per_V": 0.085}, "ground_state": {"method": "r²SCAN", "program": "dft", "energy_above_hull_meV_per_atom": 0, "magnetic_order": "none"}, "notes_on_the_results": {"notes": ["The remaining notes are on the crystal's structure and ground state.", "In a separate calculation of its elastic constants at 0 K, a strain lowered the structure's energy, so it came out mechanically unstable. These values are for it undistorted."]}, "run_times": {"this_property": ["r²SCAN DFPT Raman tensors and χ⁽²⁾ with their ground state (12 atoms, 3×3×3 k-mesh, 4×4×4 k-mesh for the density and further k-points of its own for the field's response): 45 s on 16 vCPUs (Intel Xeon)."]}}